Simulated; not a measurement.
{"formula": "CaB6O10", "space_group": "P2_1/c", "property": "vacancy", "of": {"defect": "Ca vacancy", "charge": 0}, "method": {"name": "r²SCAN supercell, relaxed in a fixed cell", "program": "dft", "known_error": "In 25 pure metals the vacancy's energy was 0.3 eV from the measured one on average and up to 1.1 eV off, and five vacancies other than O's in compounds with a gap were 0.2 to 1.1 eV too low; no alloy or metallic compound was checked, and of magnetic compounds only two oxides, whose O vacancies were 0.3 and 0.9 eV too high."}, "notes": ["It is in a supercell of 136 atoms that repeats every 9.9 Å.", "In the compound the chemical potential of Ca is at most its element's, and wherever it is lower, the vacancy costs less by as much.", "Only the neutral defect was calculated, though in a crystal with a gap a charged one may cost less.", "The remaining notes are on the crystal's structure and ground state.", "The gap in r²SCAN is typically 20 to 30% too narrow, by our tests."], "caution": "Some of these results are doubtful; see the notes after them.", "values": {"formation_energy_with_its_atom_put_in_its_element_eV": 12.05, "the_same_with_no_atom_moved_eV": 12.5, "element_as": "fcc Ca (space group Fm-3m)", "change_of_net_moment_muB": 2.0}, "structure": {"cell": {"a": 9.81, "b": 8.715, "c": 9.094, "beta": 116.8}, "sites": [["Ca", "4e", 0.2208, 0.1155, 0.4611], ["B", "4e", 0.0824, 0.0254, 0.7641], ["B", "4e", 0.0815, 0.735, 0.3776], ["B", "4e", 0.2167, 0.53, 0.5624], ["B", "4e", 0.3251, 0.5542, 0.2532], ["B", "4e", 0.4433, 0.1199, 0.2808], ["B", "4e", 0.4981, 0.2277, 0.0596], ["O", "4e", 0.0237, 0.6331, 0.2495], ["O", "4e", 0.0509, 0.6124, 0.8504], ["O", "4e", 0.1547, 0.0768, 0.9362], ["O", "4e", 0.169, 0.6822, 0.5344], ["O", "4e", 0.1961, 0.033, 0.6982], ["O", "4e", 0.3189, 0.0064, 0.219], ["O", "4e", 0.3741, 0.6382, 0.3966], ["O", "4e", 0.4048, 0.549, 0.1632], ["O", "4e", 0.4216, 0.2308, 0.1531], ["O", "4e", 0.4302, 0.1902, 0.4192]], "relaxed_in": "r²SCAN", "starting_structure": "a calculated one from the Materials Project"}, "ground_state": {"method": "r²SCAN", "program": "dft", "energy_above_hull_meV_per_atom": 0, "magnetic_order": "none"}, "notes_on_the_results": {"notes": ["Relaxing moves the nearest atoms: 7 O by between 0.14 Å inwards and 0.14 Å outwards.", "The crystal's gap in r²SCAN is 6.48 eV, and the vacancy leaves 2.0 empty states about 0.3 eV above the valence band.", "Many real oxides, nitrides and halides trap a hole on one or two anions beside a cation's vacancy, and a functional without exact exchange tends to spread it. So such a vacancy's empty levels may lie much deeper in the gap, and nothing here shows that it is a shallow acceptor.", "A learned potential (PET-OMat) gave DFT its first guess, and found no other low minimum by pushing the atoms around this vacancy. From the undistorted crystal, DFT reached the same energy. Four further starting structures for DFT had a new bond between two of the vacancy's anions. Those gave no clearly lower form."]}, "run_times": {"this_property": ["The learned potential PET-OMat, relaxations of a supercell with a vacancy (135 atoms, 1 defect position): 5.7 min on 16 vCPUs (AMD EPYC).", "r²SCAN relaxation in a fixed cell, 13 runs (4 k-points): from 24 s (135 atoms, 9 steps) to 1.8 min (135 atoms, spin-polarised, 9 steps) on 16 vCPUs (AMD EPYC), summing to 14 min.", "r²SCAN single point, 28 runs: from 13 s (68 atoms, 24 k-points) to 97 s (135 atoms, 12 k-points, spin-polarised) on 16 vCPUs (AMD EPYC), summing to 21 min.", "r²SCAN single point (68 atoms, 8 k-points): 18 s on 4 vCPUs (AMD EPYC).", "Together these used 11 vCPU-hours.", "Its runs, timed or not, include those on the perfect crystal, but not any shared ones behind its element's energy."]}}